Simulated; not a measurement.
{"material": "amorphous SiO₂/largely crystalline HfO₂ with an oxide layer of 75% Th and 25% Ba", "family": "dipole layers between amorphous silica and largely crystalline hafnia", "design": {"dopant": "Th", "codopant": "Ba", "share": 25}, "added_cations_1e14_per_cm2": {"Ba": 1.81, "Th": 5.44}, "method": "Learned potentials made this structure. NEP89 quenched the two films, and PET-MAD relaxed them, and then, with every mass set to 25 u, melted the middle of the stack at 5000 K, held it at 3200 K for 4.5 ps, cooled it to 1400 K in 9 ps and then to 100 K, and relaxed it. r²SCAN at 500 eV (PAW, Γ point, dipole correction) then relaxed it for up to 12 steps, towards 0.12 eV/Å. Atoms tagged 0 stayed where the potentials put them, and those tagged 2 moved as one body. The undoped stacks' and crystalline oxides' values were calculated beforehand in the DFT code, with the same PAW files. A threshold shift is the vacuum step of a blank, which is the same stack with a layer of HfO₂, less this stack's.", "check_against_measurements": "This method missed its check: for six elements, differences between mean shifts were 0.32 V off, where 0.25 was allowed and predicting no change gives 0.44. That supports a large change's direction, and not its size. The other quantities are unchecked. No measured shift was compared for Ba. No measured shift was compared for Th.", "limits": "There is no silicon channel, gate metal or fixed charge, and the layer was put at the interface by hand. The potentials have no explicit long-range electrostatics. PET-MAD's energies favour large dipoles more than r²SCAN's do, so it probably exaggerates differences between layers. The slab's free faces can set its gap. The melt's height is fixed by an assumed volume for each oxide, which the added thickness mostly repeats.", "note": "This is one small glass. Its step scatters from glass to glass by 0.6 to 1.2 V, depending on the layer, so only the mean of many is a prediction. A state's shares are as the DFT code divides it among the atoms, and another division would give other shares.", "zero_of_the_shifts": "The blank only adds HfO₂ to HfO₂, which should shift nothing, yet its vacuum step lies 0.26 ± 0.05 V from that of the stack with no layer, for an unknown cause. So the zero of these shifts is unsure by about that much, and those from the blank were mostly more negative than the measured ones.", "threshold_shift_of_all_cells_V": {"mean": -0.793, "standard_error": 0.072, "cells": 128, "mean_from_the_stack_with_no_layer": -0.529}, "r2SCAN": {"vacuum_step_hafnia_less_silica_eV": 0.293, "slab_gap_eV": 3.009, "highest_filled_state_shares": {"O": 0.94, "Si": 0.0, "Hf": 0.04, "Th": 0.01, "Ba": 0.0}, "lowest_empty_state_shares": {"O": 0.39, "Si": 0.03, "Hf": 0.0, "Th": 0.54, "Ba": 0.04}, "threshold_shift_V": -1.583, "largest_force_left_eV_per_angstrom": 0.114, "dopants": {"Ba": {"effective_coordination_number": 5.14, "oxygen_bond_angstrom": 2.747, "share_of_its_oxygens_on_Si": 0.73, "share_of_its_oxygens_on_Hf": 0.36}, "Th": {"effective_coordination_number": 5.5, "oxygen_bond_angstrom": 2.327, "share_of_its_oxygens_on_Si": 0.39, "share_of_its_oxygens_on_Hf": 0.58}}, "Si_O_Si_bridges": 41, "oxygens_on_one_Si": 14, "O_O_bonds": 0}, "structure_from_the_learned_potentials": {"cell_angstrom": [10.5, 10.5, 30.0], "elements": "O O O Si O Si Si Si Si O O O Si O O Si O O Si O Si O O Si O Si O Si O Si O O O O O Si O O Si O Si O O O O O O Si O O O O O O O Si O Si Si Si Si O Si O O O O O Si O O O O Hf O Hf Hf O O O O O O O O O Hf Hf O O O Hf O Hf O O O O Hf O Hf O O O Hf O Hf Hf O O O O Hf Hf Hf O Hf Hf O Hf O O O Hf Hf Hf O O O Hf O Hf O O O O O O O O Hf O O O Th Th O Ba Ba Th O O O O O O O O O O Th Th O O Th O", "tags": "1010011110010111110000110000100011111101010100100001000111101011010101002212212212222111212111222221221121112122122111121111221212211121211112221111111111111111111111", "positions_angstrom": [[2.334, 5.322, 10.658], [8.64, 5.703, 7.736], [1.892, 9.695, 9.374], [5.654, 4.928, 6.926], [6.681, 10.021, 9.036], [5.417, 0.476, 9.006], [2.283, 5.946, 14.164], [6.365, 1.103, 14.622], [1.454, 4.688, 9.452], [6.353, 4.644, 8.373], [8.553, 8.902, 7.618], [1.359, 2.944, 12.474], [1.719, 0.686, 8.717], [9.956, 7.865, 11.801], [7.878, 1.75, 10.834], [8.886, 0.518, 11.108], [8.945, 10.032, 18.303], [10.239, 1.252, 11.598], [2.967, 1.622, 6.148], [2.766, 3.223, 5.837], [8.082, 9.222, 9.115], [2.188, 3.916, 8.206], [7.879, 7.985, 10.15], [0.765, 2.401, 11.075], [8.873, 7.211, 5.589], [7.969, 4.474, 8.583], [9.904, 9.843, 5.577], [2.728, 4.519, 6.791], [7.49, 7.318, 12.689], [0.227, 0.651, 6.118], [0.451, 7.987, 6.959], [4.494, 1.259, 5.655], [8.825, 3.537, 12.636], [9.203, 10.226, 9.73], [8.127, 4.369, 10.181], [3.213, 8.753, 9.177], [1.728, 1.639, 10.019], [5.634, 1.048, 13.099], [8.563, 2.838, 6.195], [5.114, 5.035, 18.654], [8.208, 5.837, 6.166], [5.132, 1.189, 10.439], [2.876, 1.287, 7.742], [3.084, 4.578, 13.728], [8.455, 3.114, 7.809], [5.592, 3.574, 6.061], [7.949, 1.142, 14.288], [9.53, 8.482, 6.405], [0.432, 0.506, 7.734], [6.58, 5.996, 6.118], [1.726, 0.815, 5.456], [3.507, 8.024, 10.591], [4.114, 5.325, 7.052], [0.811, 6.047, 8.745], [7.326, 1.817, 5.78], [5.286, 2.001, 11.849], [6.64, 1.412, 20.861], [2.772, 3.044, 13.272], [0.922, 5.489, 16.659], [1.43, 6.865, 7.493], [7.871, 3.29, 11.415], [1.761, 5.754, 6.342], [8.38, 8.231, 11.717], [0.344, 3.706, 10.156], [8.563, 4.352, 5.51], [3.849, 2.671, 12.142], [5.712, 1.647, 7.894], [4.318, 9.809, 8.658], [5.797, 2.002, 6.323], [8.272, 9.846, 12.054], [2.737, 7.598, 8.123], [9.898, 2.016, 5.814], [8.274, 3.155, 22.731], [9.748, 10.154, 24.115], [2.894, 0.907, 17.271], [9.75, 3.154, 24.115], [1.911, 8.404, 23.012], [3.83, 10.322, 19.698], [0.544, 4.902, 24.483], [3.024, 6.654, 22.728], [9.821, 4.926, 20.376], [5.745, 6.656, 22.534], [8.603, 1.406, 24.544], [3.352, 4.904, 24.542], [8.272, 6.658, 22.731], [3.894, 2.64, 19.66], [5.621, 3.305, 20.415], [3.085, 8.585, 18.824], [0.543, 8.405, 24.486], [3.059, 6.617, 19.434], [5.744, 10.155, 22.534], [5.788, 9.958, 20.441], [7.398, 8.814, 20.933], [0.925, 6.44, 20.218], [0.498, 3.154, 22.527], [5.792, 1.404, 24.49], [3.026, 3.155, 22.727], [8.604, 8.407, 24.544], [4.498, 3.153, 24.118], [0.389, 0.981, 16.05], [7.161, 1.406, 23.019], [3.351, 1.405, 24.541], [1.392, 2.893, 18.675], [8.146, 4.538, 15.122], [7.163, 4.905, 23.017], [6.542, 2.879, 18.677], [5.233, 6.423, 20.293], [2.515, 1.186, 19.251], [0.495, 10.153, 22.528], [1.239, 5.521, 18.25], [0.496, 6.655, 22.529], [8.604, 4.907, 24.543], [8.284, 5.979, 19.503], [7.159, 8.406, 23.021], [1.913, 4.903, 23.012], [4.304, 4.794, 20.954], [3.121, 4.503, 18.997], [0.02, 9.766, 17.005], [3.367, 3.854, 17.072], [4.495, 10.154, 24.118], [1.498, 8.33, 20.787], [1.515, 1.521, 20.978], [1.77, 4.663, 20.81], [2.097, 2.496, 16.452], [1.912, 1.405, 23.011], [9.748, 6.655, 24.115], [6.735, 7.182, 18.947], [5.793, 4.904, 24.488], [9.03, 8.771, 15.944], [4.496, 6.653, 24.118], [5.747, 3.154, 22.533], [7.9, 1.433, 18.639], [6.949, 5.026, 20.804], [9.747, 7.465, 19.609], [3.35, 8.404, 24.54], [4.516, 8.548, 17.49], [0.543, 1.405, 24.483], [4.634, 8.279, 20.5], [0.957, 10.275, 18.956], [1.714, 8.666, 17.195], [0.263, 3.118, 20.414], [3.023, 10.155, 22.728], [8.272, 10.156, 22.731], [5.791, 8.404, 24.493], [8.718, 6.702, 14.771], [6.826, 8.736, 17.115], [5.901, 2.468, 15.371], [5.236, 6.121, 11.883], [3.426, 9.637, 15.396], [6.465, 4.198, 16.787], [8.187, 4.98, 17.909], [3.109, 7.127, 13.352], [6.461, 10.475, 18.601], [2.188, 6.093, 15.755], [10.164, 6.4, 16.343], [8.337, 2.273, 16.902], [6.233, 3.376, 11.736], [9.356, 1.689, 20.032], [2.706, 2.086, 14.554], [0.829, 6.063, 13.431], [9.344, 2.655, 14.888], [9.904, 9.663, 20.445], [0.643, 3.969, 16.037], [5.975, 10.241, 15.438], [1.52, 7.21, 11.58], [6.82, 6.829, 15.855]]}, "structure_after_r2SCAN": {"cell_angstrom": [10.5, 10.5, 30.0], "elements": "O O O Si O Si Si Si Si O O O Si O O Si O O Si O Si O O Si O Si O Si O Si O O O O O Si O O Si O Si O O O O O O Si O O O O O O O Si O Si Si Si Si O Si O O O O O Si O O O O Hf O Hf Hf O O O O O O O O O Hf Hf O O O Hf O Hf O O O O Hf O Hf O O O Hf O Hf Hf O O O O Hf Hf Hf O Hf Hf O Hf O O O Hf Hf Hf O O O Hf O Hf O O O O O O O O Hf O O O Th Th O Ba Ba Th O O O O O O O O O O Th Th O O Th O", "tags": "1010011110010111110000110000100011111101010100100001000111101011010101002212212212222111212111222221221121112122122111121111221212211121211112221111111111111111111111", "positions_angstrom": [[2.352, 5.327, 10.623], [8.64, 5.703, 7.736], [1.925, 9.697, 9.362], [5.654, 4.928, 6.926], [6.681, 10.021, 9.036], [5.419, 0.469, 8.98], [2.386, 6.029, 14.021], [6.497, 1.222, 14.445], [1.457, 4.681, 9.45], [6.353, 4.644, 8.373], [8.553, 8.902, 7.618], [1.387, 2.979, 12.431], [1.719, 0.686, 8.717], [9.907, 7.858, 11.849], [7.945, 1.775, 10.743], [8.888, 0.517, 11.102], [9.175, 10.176, 18.101], [10.262, 1.211, 11.614], [2.967, 1.622, 6.148], [2.766, 3.223, 5.837], [8.082, 9.222, 9.115], [2.188, 3.916, 8.206], [7.899, 7.952, 10.096], [0.734, 2.408, 11.074], [8.873, 7.211, 5.589], [7.969, 4.474, 8.583], [9.904, 9.843, 5.577], [2.728, 4.519, 6.791], [7.41, 7.311, 12.603], [0.227, 0.651, 6.118], [0.451, 7.987, 6.959], [4.494, 1.259, 5.655], [8.994, 3.568, 12.484], [9.22, 10.214, 9.721], [8.156, 4.415, 10.16], [3.251, 8.763, 9.144], [1.696, 1.63, 10.016], [5.619, 1.084, 12.998], [8.563, 2.838, 6.195], [5.292, 5.193, 18.415], [8.208, 5.837, 6.166], [5.122, 1.19, 10.386], [2.876, 1.287, 7.742], [3.188, 4.683, 13.522], [8.455, 3.114, 7.809], [5.592, 3.574, 6.061], [8.046, 1.256, 13.984], [9.53, 8.482, 6.405], [0.432, 0.506, 7.734], [6.58, 5.996, 6.118], [1.726, 0.815, 5.456], [3.565, 8.039, 10.54], [4.114, 5.325, 7.052], [0.811, 6.047, 8.745], [7.326, 1.817, 5.78], [5.305, 2.049, 11.761], [6.855, 1.541, 20.597], [2.856, 3.131, 13.128], [1.081, 5.579, 16.479], [1.43, 6.865, 7.493], [7.935, 3.298, 11.363], [1.761, 5.754, 6.342], [8.334, 8.219, 11.676], [0.337, 3.702, 10.123], [8.563, 4.352, 5.51], [3.88, 2.779, 11.941], [5.712, 1.647, 7.894], [4.335, 9.806, 8.571], [5.797, 2.002, 6.323], [8.209, 9.835, 11.982], [2.737, 7.598, 8.123], [9.898, 2.016, 5.814], [8.495, 3.293, 22.481], [9.969, 10.292, 23.866], [3.124, 1.034, 17.06], [9.971, 3.292, 23.866], [2.132, 8.542, 22.763], [4.041, 10.444, 19.463], [0.765, 5.04, 24.233], [3.245, 6.792, 22.478], [10.017, 5.053, 20.158], [5.966, 6.794, 22.284], [8.824, 1.543, 24.294], [3.572, 5.042, 24.292], [8.493, 6.795, 22.482], [4.099, 2.781, 19.424], [5.826, 3.45, 20.18], [3.208, 8.736, 18.581], [0.764, 8.542, 24.236], [3.22, 6.769, 19.175], [5.964, 10.292, 22.285], [5.975, 10.069, 20.212], [7.589, 8.926, 20.691], [1.12, 6.574, 20.004], [0.718, 3.291, 22.278], [6.013, 1.541, 24.241], [3.247, 3.292, 22.478], [8.824, 8.544, 24.295], [4.718, 3.291, 23.868], [0.569, 1.045, 15.792], [7.382, 1.543, 22.77], [3.571, 1.543, 24.291], [1.569, 2.979, 18.42], [8.323, 4.625, 14.929], [7.383, 5.043, 22.768], [6.755, 3.039, 18.442], [5.434, 6.58, 20.068], [2.747, 1.316, 19.043], [0.716, 10.291, 22.279], [1.407, 5.59, 18.054], [0.716, 6.792, 22.279], [8.825, 5.044, 24.293], [8.497, 6.123, 19.275], [7.38, 8.543, 22.771], [2.134, 5.04, 22.763], [4.504, 4.94, 20.708], [3.323, 4.655, 18.778], [0.189, 9.849, 16.762], [3.555, 3.975, 16.846], [4.716, 10.291, 23.869], [1.705, 8.471, 20.547], [1.698, 1.633, 20.727], [1.976, 4.784, 20.561], [2.272, 2.618, 16.308], [2.133, 1.542, 22.762], [9.969, 6.792, 23.866], [6.925, 7.308, 18.72], [6.013, 5.041, 24.238], [9.178, 8.844, 15.72], [4.716, 6.79, 23.868], [5.968, 3.291, 22.284], [8.064, 1.543, 18.441], [7.159, 5.161, 20.56], [9.968, 7.602, 19.357], [3.571, 8.542, 24.29], [4.666, 8.682, 17.264], [0.764, 1.543, 24.234], [4.799, 8.412, 20.29], [1.243, 10.334, 18.689], [1.882, 8.77, 16.885], [0.462, 3.251, 20.176], [3.244, 10.292, 22.478], [8.493, 10.293, 22.482], [6.012, 8.542, 24.243], [8.877, 6.768, 14.605], [6.955, 8.824, 16.914], [6.064, 2.609, 15.154], [5.218, 6.092, 11.795], [3.597, 9.834, 15.173], [6.62, 4.372, 16.588], [8.398, 5.115, 17.695], [3.133, 7.236, 13.186], [6.649, 10.583, 18.369], [2.372, 6.176, 15.601], [10.355, 6.514, 16.148], [8.516, 2.311, 16.679], [6.307, 3.38, 11.683], [9.565, 1.814, 19.793], [2.89, 2.178, 14.394], [0.911, 6.1, 13.314], [9.494, 2.705, 14.736], [10.157, 9.824, 20.198], [0.814, 4.075, 15.818], [6.149, 10.362, 15.274], [1.509, 7.256, 11.477], [6.96, 6.884, 15.681]]}, "run_times": ["melt and quench of 2 cells with the learned potential PET-MAD, 64 runs (166 atoms): 2,287 to 4,981 s each on 4 vCPUs (AMD EPYC, Intel Xeon).", "r²SCAN relaxation, 128 runs (166 atoms): 161 to 1,592 s each on 16 vCPUs (AMD EPYC, Intel Xeon).", "HSE06 single point, 4 runs (166 atoms): 442 to 631 s each on 16 vCPUs (AMD EPYC)."]}